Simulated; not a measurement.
{"formula": "Na2AgICl6", "space_group": "P1", "property": "spin–orbit splittings at the band edges", "method": {"name": "r²SCAN with spin–orbit coupling", "program": "dft", "known_error": "In our tests on 11 semiconductors with no atom heavier than tellurium, r²SCAN's split-off energies were typically 5% under the measured ones (in Carrier and Wei, arXiv:cond-mat/0403409), while its gaps are usually too narrow, and its spin splittings have had only one test against measurement (Sakano et al., arXiv:1205.3005)."}, "notes": ["The bands, and so the gap, were made self-consistent with spin–orbit coupling, with no atom moved.", "Coordinates of k are in the reciprocal axes of the conventional cell.", "The remaining notes are on the crystal's structure and ground state.", "r²SCAN+rVV10 puts Cu's and Ag's filled d levels too high, so such a compound's gap is typically 1 to 2 eV too narrow, and can close."], "caution": "The crystal's structure or ground state is in some doubt; see the notes after the results.", "values": {"r²SCAN_gap_without_the_coupling_eV": 1.12, "r²SCAN_gap_with_the_coupling_eV": 1.06, "valence_top_at": "near k = (−0.29, 0.03, 0.02)", "conduction_bottom_at": "near k = (0.08, 0, 0)", "valence_spin_splitting_meV": 10, "conduction_spin_splitting_meV": 5, "conduction_spin_splitting_coefficient_α_eV_Å": 0.08}, "structure": {"cell": {"a": 6.89, "b": 6.647, "c": 7.404, "alpha": 84.75, "beta": 66.13, "gamma": 62.72}, "sites": [["Na", "1a", 0, 0, 0], ["Na", "1a", 0.0927, 0.4712, 0.4707], ["Ag", "1a", 0.4536, 0.7733, 0.42], ["I", "1a", 0.4459, 0.272, 0.9182], ["Cl", "1a", 0.0646, 0.8063, 0.6605], ["Cl", "1a", 0.2213, 0.0992, 0.2009], ["Cl", "1a", 0.3333, 0.127, 0.6869], ["Cl", "1a", 0.5497, 0.4091, 0.1684], ["Cl", "1a", 0.6641, 0.437, 0.6484], ["Cl", "1a", 0.8607, 0.7277, 0.2423]], "relaxed_in": "r²SCAN+rVV10", "starting_structure": "a calculated one from the Alexandria database"}, "ground_state": {"method": "r²SCAN+rVV10", "program": "dft", "energy_above_hull_meV_per_atom": 70, "magnetic_order": "none"}, "notes_on_the_results": {"notes": ["Without the coupling, neither edge is a threefold level that lies clear of the other bands, so no split-off energy is given.", "Spins at the valence edge: the band's two branches lie 10 meV apart, with their spins roughly along [3 2 −1]. The edge is a valley away from the k-points at which time reversal makes them meet, so it has no linear coefficient. Of such points the band comes nearest to the edge at the zone-boundary point k = (0.5, 0, 0), 15 meV lower, near which its branches part by 2αk, with α of 0.06 eV Å roughly along [1 2 1], under 0.05 roughly along [2 −1 −1], and next to nothing at right angles to both.", "Spins at the conduction edge: the band's two branches lie 5.1 meV apart. The edge lies 0.094 Å⁻¹ from Γ, where time reversal makes them meet, and under 1 meV lower than the band there. Near Γ they part by 2αk, with a linear coefficient α of 0.08 eV Å roughly along [1 3 −1], under 0.05 along [2 −1 1], and next to nothing at right angles to both. The edge was found in a direction in which α is under 0.05 eV Å. The spins mix Rashba's pattern with a radial one. Their component along any one axis makes up at most 89% of their squared length, with each direction of k weighted by its splitting squared. But the spin–orbit field that splits the branches keeps less to one axis than the spins do, since they follow it more fully along some axes than along others. The field's share, which is the largest α² over the sum of α² along α's three principal axes, is 85%, and counts as the overall share. Rashba's pattern makes up 61% of the spins' squared length, with the same weights.", "The remaining notes are on the crystal's structure and ground state.", "The crystal's relaxation moved far from the starting structure."]}, "run_times": {"this_property": ["r²SCAN single point (10 atoms, 48 k-points): 17 s on 4 vCPUs (Intel Xeon).", "r²SCAN single point (10 atoms, 180 k-points): 18 s on 16 vCPUs (Intel Xeon).", "r²SCAN single point with band energies, 3 runs (10 atoms, 48 k-points): from 12 s (bands at 155 k-points) to 12 s (bands at 60 k-points) on 16 vCPUs (Intel Xeon), summing to 36 s.", "r²SCAN single point with band energies (10 atoms, 48 k-points, bands at 15 k-points): 23 s on 4 vCPUs (Intel Xeon).", "r²SCAN+SOC single point with band energies (10 atoms, 48 k-points, with a search for the band edges over many further k-points): 70 s on 16 vCPUs (Intel Xeon).", "Together these used 36 vCPU-minutes."]}}